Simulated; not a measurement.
{"formula": "Hf3FeC", "space_group": "Cmcm", "property": "altermagnetism and spin splitting", "method": {"name": "r²SCAN", "program": "dft", "known_error": "Its classing of a given order agreed with a second analysis for all 137 antiferromagnets in our tests, so it is as sure as the calculated order and structure."}, "notes": ["The values leave out spin–orbit coupling.", "The remaining notes are on the crystal's structure and ground state.", "r²SCAN puts the magnetic metals Cr, Fe and Co too low in energy beside many of their compounds, so one that has been made can seem unstable, most of all where that element is among its competing phases.", "r²SCAN can give a metal moments that are too large, or that the real one lacks, and can choose the wrong order."], "values": {"is_altermagnet": false, "largest_spin_moment_within_a_sphere_μB": 2.37}, "structure": {"cell": {"a": 3.277, "b": 11.444, "c": 8.752}, "sites": [["Hf", "4c", 0, 0.0588, 0.25], ["Hf", "8f", 0, 0.3686, 0.0574], ["Fe", "4c", 0, 0.7422, 0.25], ["C", "4a", 0, 0, 0]], "relaxed_in": "r²SCAN", "starting_structure": "a calculated one from the Open Quantum Materials Database"}, "ground_state": {"method": "r²SCAN", "program": "dft", "energy_above_hull_meV_per_atom": 112, "magnetic_order": "antiferromagnetic"}, "notes_on_the_results": {"notes": ["In the calculated order, spins are parallel out to 3.28 Å, and opposed in all of the Fe–Fe pairs at 4.68 Å and in none at 5.95 Å. The real crystal's pattern can be another.", "It isn't an altermagnet, since an inversion takes one spin's atoms to the other's, which makes the two spins' bands the same at every k-point. None of the orders that were searched is one."]}}